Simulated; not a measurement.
{"series": "The size of Al on a site of Ni in metals", "what_changes": "the host", "about": "These values are gathered from the members' own records, and the series may have further members that aren't given here. A pair of members is compared in the methods that have both. The methods disagree on it if two put it in opposite orders, each by more than any stated margin, and it's otherwise too close to tell if one is within that margin. Signs are counted likewise. A percentage is null where the mean size is within the margin. Agreement between methods doesn't show that they're right.", "quantities": [{"quantity": "the relaxation volume, in Å³", "methods_and_checks": ["Plane-wave PAW DFT, from supercells' stresses, with each method on its own lattice. On about 4×4×4 k-points the main method (PBEsol, or RPBE in Fe, Co and Ni) missed 63 measured volumes of solutes and vacancies in elemental metals by just over 25% of their mean size on average, with every clear sign right, which narrowly fails a mark that was set beforehand. It was worst in iron and for both vacancies that were checked, whose contractions came out about twice the measured ones. No compound was checked. The series' departures from straight lines depend on the k-mesh, and are unsure."], "members": [{"member": "B2 NiAl", "PBEsol": 6.8, "r²SCAN": 6.6, "RPBE": 6.9}, {"member": "fluorite-type NiSi2", "PBEsol": 12.6, "r²SCAN": 13.2, "RPBE": 13.2}, {"member": "orthorhombic NiSi", "PBEsol": 7.1, "r²SCAN": 7.4, "RPBE": 7.5}], "agreement": {"margin": 0.7, "all methods": {"on_each_member's_sign": {"agree": 3, "disagree": 0}, "on_each_pair's_order": {"agree": 2, "disagree": 0, "too_close_to_tell": 1}}, "r²SCAN against PBEsol": {"on_each_member's_sign": {"agree": 3, "disagree": 0}, "on_each_pair's_order": {"agree": 2, "disagree": 0, "too_close_to_tell": 1}, "mean_difference": 0.233, "mean_absolute_difference_as_percent_of_the_mean_size": 4.2, "mean_absolute_difference_in_changes_between_members_as_percent_of_their_mean_size": 13.8}, "RPBE against PBEsol": {"on_each_member's_sign": {"agree": 3, "disagree": 0}, "on_each_pair's_order": {"agree": 2, "disagree": 0, "too_close_to_tell": 1}, "mean_difference": 0.367, "mean_absolute_difference_as_percent_of_the_mean_size": 4.2, "mean_absolute_difference_in_changes_between_members_as_percent_of_their_mean_size": 8.6}}}]}